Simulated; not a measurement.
{"formula": "Sc5Sn3", "space_group": "P6_3/mcm", "property": "relaxed structure and ground state", "method": {"name": "optB88-vdW", "program": "VASP 6.6.1", "in_general": "The crystal is relaxed with density functional theory in VASP, a plane-wave PAW code, using optB88-vdW, a nonlocal van der Waals functional, with spin. DFT starts from a learned potential's guess (PET-MAD or PET-OMat) where that lies near the starting structure, and from the starting structure too where the guess goes far. A few collinear magnetic orders are tried wherever a moment survives, and the relaxation keeps the starting symmetry unless such an order lowers it. All this is at 0 K, for perfectly ordered crystals, without zero-point energy, spin–orbit coupling or a Hubbard U. VASP gives the energies, forces and stresses, and our own optimiser moves the atoms and the cell, with the stress corrected for the finite cutoff."}, "values": {"volume_Å3_per_atom": 23.25, "density_g_per_cm3": 5.19, "formation_energy_eV_per_atom": -0.705, "band_gap_eV": 0.0, "magnetic_order": "none"}, "structure": {"cell": {"a": 8.41, "c": 6.073}, "sites": [["Sc", "4d", "1/3", "2/3", 0], ["Sc", "6g", 0.2356, 0, 0.25], ["Sn", "6g", 0.6061, 0, 0.25]], "relaxed_in": "optB88-vdW", "starting_structure": "a measured one from the Crystallography Open Database", "before_relaxation": {"space_group": "P6_3/mcm", "cell": {"a": 8.35, "c": 6.055}, "sites": [["Sc", "4d", "1/3", "2/3", 0], ["Sc", "6g", 0.2376, 0, 0.25], ["Sn", "6g", 0.6049, 0, 0.25]]}}, "measured": ["Measured at an unlisted temperature: a = 8.350 Å and c = 6.055 Å (Derkach et al., Zeitschrift für Kristallographie - New Crystal Structures 212, 290, 1997; COD 8104090). The relaxed volume is 1.7% larger. In the measured cell, the relaxed fractional coordinates put every atom within 0.02 Å of its measured place."], "notes_on_the_results": {"notes": ["Relaxed Sc₅Sn₃: space group P6_3/mcm, 16 atoms in the primitive cell, 23.25 Å³ per atom, 5.19 g/cm³", "Neighbours: Sc1 has 6 Sn at 3.00 Å and 8 Sc (2 at 3.04 and 6 at 3.63 Å). Sc2 has 5 Sn (2 at 2.89, 1 at 3.12 and 2 at 3.32 Å) and 10 Sc (2 at 3.43 and 8 at 3.63 Å). Sn has 9 Sc at 2.89 to 3.32 Å and 2 Sn at 3.52 Å.", "Formation energy: −0.705 eV per atom, from hcp Sc (space group P6_3/mmc) and grey Sn (space group Fd-3m).", "Magnetism: no moments. No lower state came from starting with parallel spins.", "Band gap (optB88-vdW): none, so it is a metal. The density of states at the Fermi level, averaged over about 0.1 eV, is 0.67 per eV per atom."]}, "run_times": {"this_calculation": ["VASP, optB88-vdW single point, 4 runs (16 atoms): from 2.2 min (96 k-points, light settings) to 6.7 min (3×3×3 k-mesh, spin-polarised, light settings) on 32 vCPUs (AMD EPYC), summing to 16 min.", "The learned potential PET-OMat, finite-difference Hessian to precondition DFT's relaxation (16 atoms): 7 s on 4 vCPUs (AMD EPYC).", "VASP, optB88-vdW relaxation (16 atoms, 80 k-points, 4 steps): 8.6 min on 32 vCPUs (AMD EPYC).", "VASP, optB88-vdW single point with band energies (16 atoms, 175 k-points, bands at 64 k-points): 12 min on 32 vCPUs (AMD EPYC).", "Together these used 20 vCPU-hours."]}}